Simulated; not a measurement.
{"reaction": "As(OtBu)3 → As(OtBu)2 + OtBu", "what": "Loss of OtBu from tris(tert-butoxy)arsine as a radical, in the gas", "ligands": {"OtBu": "tert-butoxo"}, "about": "Each species is calculated as one uncharged molecule in vacuum, in its lowest form found, whatever its form in a real solid, liquid or vapour. Molecules are chosen to fill series, and some have never been made.", "series": ["Loss of OtBu from M(OtBu)3 as a radical, in the gas", "Loss of X from AsX3 as a radical, in the gas", "Loss of OtBu from As(OtBu)Z2 as a radical, in the gas"], "method": {"program": "The DFT code, in Gaussian basis sets, with all electrons and scalar relativity (X2C).", "structures": "Shapes, conformers and spins were searched with the learned potential OrbMol-v2. The lowest few of each spin were then relaxed in PBE0-D3(BJ), which also gave the harmonic vibrations. That used x2c-TZVPPall on C and H, and the energies' basis on other atoms.", "energies": "Single points on those structures, each with a search for lower electronic states, in x2c-TZVPPall (quadruple zeta from K on) with added diffuse functions, and with no counterpoise correction. Open shells are unrestricted, and so is a singlet where that lowers it. Each species has the spin that is lowest in ωB97M-V, which is the main method. ωB97M(2) is a double hybrid.", "CCSD(T)": "On restricted Hartree–Fock orbitals, in x2c-TZVPPall, plus MP2's change on going to x2c-QZVPPall with added diffuse functions. Hf to Hg instead have cc-pwCVTZ-PP and cc-pwCVQZ-PP, with core potentials. The valence is correlated, with any shells just under it, and the rest is frozen. It isn't extrapolated to a complete basis.", "thermal_terms": "An ideal gas at 1 bar, of rigid rotors with PBE0-D3(BJ)'s unscaled harmonic vibrations. The entropy of modes under about 100 cm⁻¹ is damped by Grimme's formula. Only one conformer counts, so entropies and free energies of floppy molecules are rough. All the methods share these terms, and the spin–orbit shift.", "charges_and_bond_orders": "Intrinsic charges and spin populations come from the DFT code's own form of intrinsic atomic orbitals, and bond orders are Wiberg–Mayer indices in similar orbitals.", "spin_orbit_coupling": "Only degenerate radicals' first-order lowering is counted, from their PBE0 orbitals, or for a free atom from the DFT code's built-in PBE atom."}, "check_against_measurements": "This reaction counts as unchecked, as the check had too few cases like it. On 36 measured main-group bond enthalpies (nearly all to H, halogens or alkyls, and none of them to Ga or In), ωB97M-V is off by a mean of 10 kJ/mol (3.1%), and passes the marks that were set beforehand.", "check_of_the_search": "Of 139 random reactions that were searched again, with 2.5 times the effort and other random starts, 0 of 263 species and 2 of 32 saddles came out over 4 kJ/mol lower. The largest fall in a barrier was 41 kJ/mol (13%). The reaction enthalpies moved by a mean of 0.1 kJ/mol (0.04%). That leaves out 1 whose repeat hadn't ended.", "products_less_reactants": {"enthalpy_at_298_K_kJ_per_mol": {"ωB97M-V": 323.2, "PBE0-D3(BJ)": 306.1, "r²SCAN-D4": 302.3, "ωB97M(2)": 332.4, "CCSD(T)": 330.8}, "agreement": "The 5 values agree on its sign. They span 30 kJ/mol, or 9% of ωB97M-V's.", "its_parts_kJ_per_mol": {"ωB97M-V electronic energy": 334.4, "spin–orbit shift": -0.8, "PBE0-D3(BJ) zero-point energy": -12.6, "heating to 298 K": 2.1}, "PBE0-D3(BJ)_entropy_at_298_K_J_per_mol_K": 208, "ωB97M-V_Gibbs_energy_at_1_bar_kJ_per_mol": {"298 K": 261, "500 K": 217, "700 K": 174}, "D3(BJ)_dispersion's_part_of_PBE0's_value_kJ_per_mol": 24.2}, "the_broken_bond_in_PBE0-D3(BJ)": {"ligand": "OtBu", "distances_Å": {"As–O": 1.798}, "bond_order": 0.77, "relaxed_force_constant_N_per_m": 299, "ligand's_intrinsic_charge_e": -0.42, "ligand's_Bader_charge_e": -0.61, "electronic_energy_to_part_the_unrelaxed_fragments_kJ_per_mol": 328, "their_relaxation_afterwards_kJ_per_mol": {"the rest": -5, "the ligand": -6}}, "ceilings_on_the_rate": {"method": "A rough ceiling, as no path was searched: the equilibrium constant, times the rate at which the two products would rejoin if every collision of hard spheres 5 Å across did so, and at most kT/h. A barrier to rejoining, a change of spin or the need to line up makes the real rate lower, perhaps by powers of ten. It's the forward rate alone, in the high-pressure limit, so a small molecule at a reactor's pressure can be far slower, and a surface far faster. The rates aren't checked against measurements, and an error of 10 kJ/mol changes one 8-fold at 300 °C. The methods share their entropies, whose error can be tenfold too, and isn't in the spread.", "200 °C": {"log10_of_the_rate_per_s": {"ωB97M-V": -14.9, "PBE0-D3(BJ)": -13.0, "r²SCAN-D4": -12.6, "ωB97M(2)": -15.9, "CCSD(T)": -15.8}, "spread_across_methods_in_powers_of_ten": 3.3, "in_ωB97M-V": {"set_by": "the products' parting", "ΔH_kJ_per_mol": 322, "log10_of_the_prefactor_of_exp(−ΔH/RT)_per_s": 20.6}}, "300 °C": {"log10_of_the_rate_per_s": {"ωB97M-V": -8.7, "PBE0-D3(BJ)": -7.1, "r²SCAN-D4": -6.8, "ωB97M(2)": -9.5, "CCSD(T)": -9.4}, "spread_across_methods_in_powers_of_ten": 2.7, "in_ωB97M-V": {"set_by": "the products' parting", "ΔH_kJ_per_mol": 321, "log10_of_the_prefactor_of_exp(−ΔH/RT)_per_s": 20.6}}, "400 °C": {"log10_of_the_rate_per_s": {"ωB97M-V": -4.3, "PBE0-D3(BJ)": -3.0, "r²SCAN-D4": -2.7, "ωB97M(2)": -5.0, "CCSD(T)": -4.9}, "spread_across_methods_in_powers_of_ten": 2.3, "in_ωB97M-V": {"set_by": "the products' parting", "ΔH_kJ_per_mol": 320, "log10_of_the_prefactor_of_exp(−ΔH/RT)_per_s": 20.5}}}, "species": [{"species": "As(OtBu)3", "name": "tris(tert-butoxy)arsine", "formula": "C12H27AsO3", "spin": "singlet", "starts_relaxed": {"by the learned potential": 48, "by DFT, until clearly higher": 2}, "in_PBE0-D3(BJ)": {"bonds_to_the_centre": [{"ligand": "OtBu", "count": 1, "distances_Å": {"As–O": 1.798}, "bond_order": 0.77, "relaxed_force_constant_N_per_m": 299, "ligand's_intrinsic_charge_e": -0.42}, {"ligand": "OtBu", "count": 1, "distances_Å": {"As–O": 1.753}, "bond_order": 0.86, "relaxed_force_constant_N_per_m": 360, "ligand's_intrinsic_charge_e": -0.39}, {"ligand": "OtBu", "count": 1, "distances_Å": {"As–O": 1.775}, "bond_order": 0.81, "relaxed_force_constant_N_per_m": 339, "ligand's_intrinsic_charge_e": -0.4}], "angles_degrees": {"O–As–O": [95, 97, 103]}, "centre's_charge_e": {"intrinsic": 1.21, "Bader": 1.8}, "dipole_moment_D": 1.51, "highest_filled_level_eV": -6.95, "orbital_gap_eV": 6.73, "zero_point_energy_kJ_per_mol": 992.7, "entropy_at_298_K_J_per_mol_K": 623, "strongest_harmonic_infrared_bands_[cm⁻¹,km/mol]": [[955, 248], [964, 291], [1210, 345], [1390, 126], [3137, 195]], "atoms_Å": "As 0.000 0.000 0.000; C -0.167 -2.145 -3.456; C 0.532 -1.687 -2.187; C 0.906 -2.890 -1.329; C 1.769 -0.869 -2.534; O -0.435 -0.880 -1.506; H 0.489 -2.784 -4.050; H -0.455 -1.283 -4.059; H -1.069 -2.706 -3.208; H 1.392 -2.576 -0.402; H 0.013 -3.464 -1.075; H 1.596 -3.546 -1.863; H 2.466 -1.464 -3.126; H 2.293 -0.537 -1.635; H 1.491 0.016 -3.107; C -1.119 3.419 -0.270; C -0.346 2.601 -1.293; C 0.704 3.462 -1.976; C -1.284 2.000 -2.327; O 0.417 1.596 -0.596; H -1.630 4.251 -0.759; H -0.436 3.824 0.478; H -1.858 2.796 0.233; H 0.231 4.291 -2.508; H 1.273 2.869 -2.694; H 1.396 3.870 -1.239; H -1.799 2.805 -2.856; H -0.732 1.406 -3.055; H -2.029 1.359 -1.858; C -3.432 -1.128 -0.249; C -2.600 -0.640 0.928; C -1.880 -1.806 1.592; C -3.474 0.079 1.941; O -1.680 0.353 0.452; H -2.792 -1.592 -0.998; H -3.949 -0.286 -0.714; H -4.180 -1.851 0.083; H -2.608 -2.508 2.002; H -1.265 -2.355 0.874; H -1.244 -1.459 2.409; H -2.873 0.432 2.781; H -4.251 -0.587 2.323; H -3.954 0.940 1.476"}}, {"species": "As(OtBu)2", "name": "bis(tert-butoxo)arsenic", "formula": "C8H18AsO2", "spin": "doublet", "⟨S²⟩_in_ωB97M-V": 0.753, "starts_relaxed": {"by the learned potential": 32, "by DFT, until clearly higher": 3}, "in_PBE0-D3(BJ)": {"bonds_to_the_centre": [{"ligand": "OtBu", "count": 2, "distances_Å": {"As–O": 1.777}, "bond_order": 0.88, "relaxed_force_constant_N_per_m": 333, "ligand's_intrinsic_charge_e": -0.38}], "angles_degrees": {"O–As–O": [102]}, "centre's_charge_e": {"intrinsic": 0.77, "Bader": 1.19}, "centre's_intrinsic_spin_population": 0.89, "dipole_moment_D": 0.51, "highest_filled_level_eV": -5.61, "orbital_gap_eV": 3.39, "zero_point_energy_kJ_per_mol": 659.0, "entropy_at_298_K_J_per_mol_K": 508, "strongest_harmonic_infrared_bands_[cm⁻¹,km/mol]": [[922, 137], [935, 174], [1202, 183], [1391, 94], [3139, 148]], "atoms_Å": "As 0.000 0.000 0.000; C 3.128 0.871 -0.608; C 2.720 -0.593 -0.643; C 3.806 -1.466 -0.040; C 2.407 -1.031 -2.066; O 1.567 -0.815 0.190; H 4.034 1.023 -1.197; H 3.320 1.191 0.417; H 2.342 1.508 -1.017; H 3.494 -2.511 -0.039; H 4.731 -1.377 -0.613; H 4.003 -1.164 0.990; H 2.088 -2.075 -2.079; H 3.287 -0.929 -2.703; H 1.609 -0.418 -2.491; C 1.093 0.757 3.024; C 0.156 1.702 2.289; C 0.554 3.147 2.535; C -1.287 1.465 2.708; O 0.277 1.526 0.866; H 1.037 0.933 4.100; H 2.122 0.908 2.698; H 0.829 -0.285 2.833; H -0.102 3.819 1.980; H 1.580 3.316 2.205; H 0.485 3.388 3.597; H -1.955 2.128 2.156; H -1.415 1.652 3.775; H -1.580 0.432 2.509"}}, {"species": "OtBu", "name": "tert-butoxyl radical", "formula": "C4H9O", "smiles": "CC(C)(C)[O]", "spin": "doublet", "⟨S²⟩_in_ωB97M-V": 0.754}], "run_times": ["search over shapes, conformers and spins, with the learned potential OrbMol-v2, 3 runs (14 to 43 atoms): 17 to 614 s each on 4 vCPUs (AMD EPYC, Intel Xeon).", "PBE0-D3(BJ) relaxations and vibrations, in the DFT code, 2 runs (29 to 43 atoms): 523 to 626 s each on 16 vCPUs (AMD EPYC).", "single points in four functionals, with PBE0's charges and bond orders, in the DFT code, 2 runs (29 to 43 atoms): 130 to 363 s each on 16 vCPUs (AMD EPYC).", "PBE0-D3(BJ) relaxations and vibrations, in the DFT code (14 atoms): 50 s on 4 vCPUs (AMD EPYC).", "single points in four functionals, with PBE0's charges and bond orders, in the DFT code (14 atoms): 85 s on 4 vCPUs (AMD EPYC).", "CCSD(T) in a triple-zeta basis, and MP2 in a quadruple-zeta one, in the DFT code, 2 runs (29 to 43 atoms): 96 to 175 s each on one H200.", "CCSD(T) in a triple-zeta basis, and MP2 in a quadruple-zeta one, in the DFT code (14 atoms): 158 s on 16 vCPUs (AMD EPYC).", "PBE0-D3(BJ) single points of the two unrelaxed fragments, in the DFT code (29 atoms): 19 s on 16 vCPUs (AMD EPYC)."]}